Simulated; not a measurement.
{"formula": "Pb3(PO4)2", "space_group": "R-3m", "property": "refractive index and optical absorption", "method": {"name": "r²SCAN with spin–orbit coupling, by independent particles, with the shift that would give HSE06's gap without the coupling, and without excitons, local fields or phonons", "program": "dft", "known_error": "In our tests it missed 15 measured gaps of compounds of Tl, Pb or Bi by 0.4 eV on average, mostly too low, and eight refractive indices were 4% too high."}, "notes": ["Each transition is smeared by 0.1 eV, which limits how well an onset is placed.", "The remaining notes are on the crystal's structure and ground state.", "The gap in r²SCAN+rVV10 is typically 20 to 30% too narrow, by our tests.", "With spin–orbit coupling a gap in r²SCAN+rVV10 is usually too narrow, so it needn't be nearer the real one than the gap without."], "caution": "The crystal's structure or ground state is in some doubt; see the notes after the results.", "structure": {"cell": {"a": 5.454, "c": 20.163}, "sites": [["Pb", "3a", 0, 0, 0], ["Pb", "6c", 0, 0, 0.2111], ["P", "6c", 0, 0, 0.4042], ["O", "6c", 0, 0, 0.3279], ["O", "18h", 0.1542, 0.8458, 0.5698]], "relaxed_in": "r²SCAN+rVV10", "starting_structure": "a calculated one from the Materials Project"}, "values": {"refractive_index_at_long_wavelengths": 2.09, "electronic_permittivity": 4.39, "refractive_index_at_589_nm": 2.15, "refractive_index_at_589_nm_by_polarisation": {"across c": 2.16, "along c": 2.13}, "birefringence_at_long_wavelengths": 0.021, "birefringence_at_589_nm": 0.027, "abbe_number": 26, "onset_of_direct_absorption_at_1_per_μm_eV": 4.31, "onset_above_band_gap_eV": 0.19, "onset_of_direct_absorption_at_10_per_μm_eV": 5.02, "direct_absorption_at_589_nm_per_μm": 0, "efficiency_of_an_ideal_solar_cell_0.5_μm_thick_by_direct_absorption_percent": 0.0}, "measured": ["Measured on Pb3(PO4)2 (C2/c): refractive index 1.97.", "Measured on Pb3(PO4)2 (hexagonal): refractive index 1.97 (at 589 nm, in the basal plane).", "Measured on Pb3(PO4)2 (hexagonal): refractive index 1.936 (at 589 nm, along c).", "Measured on Pb3(PO4)2 (hexagonal): refractive index 1.95 (at 589 nm).", "Measured on Pb3(PO4)2 (C2/c): refractive index 1.9994 (single crystal, at 486 nm, in the basal plane).", "Measured on Pb3(PO4)2 (C2/c): refractive index 1.9618 (single crystal, at 486 nm, along c)."], "ground_state": {"method": "r²SCAN+rVV10", "program": "dft", "energy_above_hull_meV_per_atom": 5, "magnetic_order": "none"}, "notes_on_the_results": {"notes": ["Every transition is moved up by 0.75 eV, which without the coupling would make the least direct gap 4.78 eV, as in HSE06. The coupling narrows r²SCAN's least direct gap by 0.48 eV, to 3.56 eV, which the shift makes 4.31 eV. It narrows r²SCAN's band gap by 0.48 eV, and the same change turns the 4.59 eV in HSE06 into 4.12 eV.", "Up to 11 eV, the mean ε₂, smoothed by 0.1 eV, has peaks of 5.4 at 5.5 eV, 5.0 at 6.4 eV, 4.6 at 7.4 eV and 5.3 at 9.0 eV.", "Without the coupling, by the same functional and shift, absorption would reach 1 per μm at 4.78 eV, which is 0.19 eV above its band gap of 4.59 eV; the index at 589 nm would be 2.10; the Abbe number would be 32.0; a film's efficiency would be 0.0%.", "The remaining notes are on the crystal's structure and ground state.", "The crystal lies 5 meV per atom above another structure of this formula, a measured one (COD 2102242) in space group C2/c."]}, "run_times": {"this_property": ["r²SCAN single point, 2 runs (13 atoms): 7 s (108 k-points) and 9 s (245 k-points) on 4 vCPUs (AMD EPYC).", "r²SCAN single point with band energies, 4 runs (13 atoms, 108 k-points): from 9 s (bands at 15 k-points) to 14 s (bands at 52 k-points) on 4 vCPUs (AMD EPYC), summing to 46 s.", "HSE06 single point with band energies (13 atoms, 36 k-points, bands at 4 k-points): 16 s on 16 vCPUs (AMD EPYC).", "r²SCAN+SOC single point with band energies (13 atoms, 108 k-points, with a search for the band edges over many further k-points): 8 s on 16 vCPUs (AMD EPYC).", "r²SCAN+SOC single point with independent-particle optics (13 atoms, 196 k-points, 12,544-point k-mesh for the optics, 178 bands): 12 min on 16 vCPUs (AMD EPYC).", "r²SCAN single point with independent-particle optics (13 atoms, 196 k-points, 12,544-point k-mesh for the optics, 89 bands): 73 s on 16 vCPUs (AMD EPYC).", "r²SCAN single point with independent-particle optics (13 atoms, 108 k-points, 89 bands, k·p interpolation between the k-points): 29 s on 4 vCPUs (AMD EPYC).", "Together these used 3.7 vCPU-hours."]}}